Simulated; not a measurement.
{"formula": "CsLaCdTe3", "space_group": "Cmcm", "property": "Bader charges", "method": {"name": "r²SCAN+rVV10, with Bader's analysis of the density", "program": "our DFT code", "known_error": "In our tests on over 100 crystals, our DFT code's and VASP's mean charges of an element differed by 0.01 e in the median, and by about 0.3 e at most, in perchlorates, where our DFT code's match a calculation with all the electrons."}, "notes": ["Sites are numbered by element in the order of the structure's list, and are given only where an element's atoms differ by 0.05 e or more.", "A Bader charge is not an oxidation state: in a salt it's usually smaller, and in an alloy it also counts how the atoms share the space.", "Our own script averages the atoms' charges, and gives any maximum of the density on a bond between two like atoms of a non-metal or metalloid to those atoms.", "The values leave out spin–orbit coupling.", "The remaining notes are on the crystal's structure and ground state.", "The gap in r²SCAN+rVV10 is typically 20 to 30% too narrow, by our tests.", "With spin–orbit coupling a gap in r²SCAN+rVV10 is usually too narrow, so it needn't be nearer the real one than the gap without."], "structure": {"cell": {"a": 4.661, "b": 16.607, "c": 12.196}, "sites": [["Cs", "4c", 0, 0.2535, 0.25], ["La", "4a", 0, 0, 0], ["Cd", "4c", 0, 0.5397, 0.25], ["Te", "4c", 0, 0.9351, 0.25], ["Te", "8f", 0, 0.3706, 0.5549]], "relaxed_in": "r²SCAN+rVV10", "starting_structure": "a measured one from the Crystallography Open Database"}, "values": {"mean_charges_e": {"Cs": 0.79, "La": 1.75, "Cd": 0.48, "Te": -1.0}, "charges_of_unlike_sites_e": {"Te1": -0.97, "Te2": -1.02}, "mean_basin_volumes_Å3": {"Cs": 40.0, "La": 23.4, "Cd": 23.1, "Te": 49.8}}, "ground_state": {"method": "r²SCAN+rVV10", "program": "our DFT code", "energy_above_hull_meV_per_atom": 0, "magnetic_order": "none"}, "run_times": {"this_property": ["Our DFT code, r²SCAN+rVV10 single point with Bader charges (12 atoms, 96 k-points): 42 s on 4 vCPUs (AMD EPYC)."]}}